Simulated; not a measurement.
{"formula": "CrSi", "space_group": "P2_13", "property": "relaxed structure and ground state", "method": {"name": "optB88-vdW", "program": "VASP 6.6.1", "in_general": "The crystal is relaxed with density functional theory in VASP, a plane-wave PAW code, using optB88-vdW, a nonlocal van der Waals functional, with spin. DFT starts from a learned potential's guess (PET-MAD or PET-OMat) where that lies near the starting structure, and from the starting structure too where the guess goes far. A few collinear magnetic orders are tried wherever a moment survives, and the relaxation keeps the starting symmetry unless such an order lowers it. All this is at 0 K, for perfectly ordered crystals, without zero-point energy, spin–orbit coupling or a Hubbard U. VASP gives the energies, forces and stresses, and our own optimiser moves the atoms and the cell, with the stress corrected for the finite cutoff.", "caveats": ["This functional's exchange is a GGA's, which makes a magnetic insulator's gap far too narrow, or closes it. In our test rev-vdW-DF2 gave NiCl₂ 1.0 eV, where HSE06 gave 4.2."]}, "notes": ["This functional's exchange is a GGA's, which makes a magnetic insulator's gap far too narrow, or closes it. In our test rev-vdW-DF2 gave NiCl₂ 1.0 eV, where HSE06 gave 4.2."], "caution": "Some of these results are doubtful; see the notes after them.", "structure": {"cell": {"a": 4.603}, "sites": [["Cr", "4a", 0.1129, 0.1129, 0.1129], ["Si", "4a", 0.403, 0.403, 0.403]], "relaxed_in": "optB88-vdW", "starting_structure": "a measured one from the Crystallography Open Database", "before_relaxation": {"space_group": "P2_13", "cell": {"a": 4.62}, "sites": [["Cr", "4a", 0.114, 0.114, 0.114], ["Si", "4a", 0.404, 0.404, 0.404]]}}, "values": {"volume_Å3_per_atom": 12.19, "density_g_per_cm3": 5.45, "formation_energy_eV_per_atom": -0.164, "band_gap_eV": 0.0, "magnetic_order": "ferromagnetic", "net_spin_moment_μB_per_formula_unit": 0.27, "largest_atomic_spin_moment_μB": 0.25}, "measured": ["Measured at an unlisted temperature: a = 4.620 Å (Arkiv foer Kemi, Mineralogi och Geologi, A 11, 1, 1934; COD 1010034). Cells that old were often given in kX units, and so may be 0.2% too short. The relaxed volume is 1.1% smaller. In the measured cell, the relaxed fractional coordinates put every atom within 0.01 Å of its measured place."], "notes_on_the_results": {"notes": ["Relaxed CrSi: space group P2_13, 8 atoms in the primitive cell, 12.19 Å³ per atom, 5.45 g/cm³", "Neighbours: Cr has 7 Si (1 at 2.31, 3 at 2.43 and 3 at 2.56 Å) and 6 Cr at 2.82 Å. Si has 7 Cr (1 at 2.31, 3 at 2.43 and 3 at 2.56 Å). The shortest Si–Si distance is 2.84 Å.", "Formation energy: −0.164 eV per atom, from antiferromagnetic bcc Cr (space group Im-3m) and Si (space group Fd-3m).", "Magnetism: undecided, since the lowest states are too close to rank with confidence. The results here are for one of them, which is ferromagnetic, with a net moment of 0.27 μB per formula unit (μ₀M = 0.130 T). The moments within atomic spheres, whose radii are about 0.4 of each atom's shortest bond and so grow with it, are Cr 0.25 μB. DFT often gives a metal weak moments that the real one lacks, so these may not be real.", "No state is clearly lower than this one, of those found from 15 collinear starts. On the structure relaxed from parallel spins, rougher runs with fewer k-points give the states these energies in meV per Cr, by the share of Cr–Cr pairs that are opposed: all at 4.19 Å (0.2 μB on only half of the Cr), −0.6; parallel, 0; no moments, +1.6. With each relaxed and with the full k-points, the lowest of them lies 0.1 meV per Cr below this state, which is too little to count.", "Band gap (optB88-vdW): none, so it is a metal. The density of states at the Fermi level, averaged over about 0.1 eV, is 1.09 per eV per atom. Its spin polarisation is 6%, in favour of the majority spin."]}, "run_times": {"this_calculation": ["VASP, optB88-vdW single point, 13 runs (8 atoms): from 21 s (54 k-points, spin-polarised, light settings) to 2.5 min (250 k-points, spin-polarised, light settings) on 16 vCPUs, summing to 16 min.", "VASP, optB88-vdW single point, 10 runs (16 atoms, spin-polarised): from 2.4 min (128 k-points, light settings) to 12 min (216 k-points) on 32 vCPUs, summing to 49 min.", "The learned potential PET-OMat, finite-difference Hessian to precondition DFT's relaxation, 6 runs: from 8 s to 10 s (both of those: 8 atoms) on 4 vCPUs (Intel Xeon), summing to 52 s.", "VASP, optB88-vdW relaxation, 4 runs (8 atoms): from 1.8 min (432 k-points, 3 steps) to 5.2 min (250 k-points, spin-polarised, 5 steps) on 16 vCPUs (AMD EPYC), summing to 14 min.", "VASP, optB88-vdW relaxation, 2 runs (16 atoms, 216 k-points, spin-polarised, 3 steps): 16 to 19 min each on 32 vCPUs.", "VASP, optB88-vdW single point with band energies (8 atoms, 432 k-points, bands at 69 k-points, spin-polarised): 2.4 min on 16 vCPUs (AMD EPYC).", "Together these used 53 vCPU-hours."]}}